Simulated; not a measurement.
{"formula": "Zr2InN", "space_group": "R-3m", "property": "phonon-limited electrical resistivity", "method": {"name": "Harmonic phonons and their coupling to the electrons by linear response in r²SCAN, without spin–orbit coupling, and then the Boltzmann equation, whose result our own script scales to the converged plasma energy", "program": "dft", "known_error": "In our tests it gave 0.35 to 1.6 times the measured resistivities of 37 compounds, and typically 0.85 times."}, "notes": ["The mesh of phonons stands for a supercell 12 Å wide. The electrons' smearing of 0.4 eV, with which the phonons were calculated, can hide a weak charge-density wave. For the sums over the Fermi surface, the phonons and their coupling were interpolated onto a much denser mesh.", "The resistivity that is given without an axis is the inverse of the conductivity's mean over directions, the mean free path is a mean too, and the plasma energy a root mean square.", "In our tests on 20 superconductors, λ in r²SCAN was typically 1.5 times the value inferred from experiment."], "caution": "Some of these results are doubtful; see the notes after them.", "structure": {"cell": {"a": 3.283, "c": 22.471}, "sites": [["Zr", "6c", 0, 0, 0.2226], ["In", "3a", 0, 0, 0], ["N", "3b", 0, 0, 0.5]], "relaxed_in": "r²SCAN", "starting_structure": "a calculated one from the Alexandria database"}, "values": {"resistivity_300K_microohm_cm": 31, "resistivity_by_axis_300K_microohm_cm": {"a": 30, "c": 34}, "resistivity_rise_300K_percent_per_K": 0.4, "resistivity_77K_microohm_cm": 3.8, "resistivity_of_8nm_wire_along_best_of_three_axes_300K_microohm_cm": 50, "current_weighted_mean_free_path_300K_nm": 6.5, "drude_lifetime_300K_fs": 10, "electronic_thermal_conductivity_by_wiedemann_franz_300K_W_per_m_K": 24, "plasma_energy_eV": 3.9, "plasma_energy_by_axis_eV": {"a": 4.0, "c": 3.8}, "root_mean_square_fermi_speed_1e6_m_per_s": 0.5, "states_of_both_spins_at_fermi_level_per_eV_per_atom": 0.41, "electron_phonon_coupling_lambda": 0.45, "transport_electron_phonon_coupling": 0.44, "phonon_energy_below_which_half_of_the_transport_coupling_lies_meV": 21, "phonon_energy_below_which_half_of_the_resistivity_at_77K_lies_meV": 16}, "ground_state": {"method": "r²SCAN", "program": "dft", "energy_above_hull_meV_per_atom": 37, "magnetic_order": "none"}, "notes_on_the_results": {"notes": ["In μΩ cm, the resistivity is 1207 times the transport coupling, λ_tr, over the square of the plasma energy in eV, times 0.90 for how fully 300 K excites the phonons, and times 0.99 for the rest: the current favours the states that scatter least, and the bands change within kT of the Fermi level. The rise with temperature and the value at 77 K are by Ziman's formula, which at 77 K lay 10 to 80% above the full Boltzmann equation in our tests.", "The wire is a square one along a, the best of three directions at right angles, whose walls scatter every electron diffusely. Wires in other directions may differ: in our two tests on cubic metals, they gave up to 7% more in NiAl, and about twice as much in ReO₃.", "The mean free path isn't scaled to the converged plasma energy, and its convergence with the mesh for the Fermi surface wasn't checked. With an eighth of the points on the mesh for the Fermi surface, the resistivity comes out within 1%, and the wire's differs by under 1%. The full mesh's density of states is within 3% of the converged one. The phonons' own mesh wasn't refined. The phonons were calculated directly at none of the wavevectors that would double the primitive cell, so an instability there could be missed.", "The remaining notes are on the crystal's structure and ground state.", "The crystal lies 37 meV per atom above another structure of this formula, one from the Materials Project in space group P6_3/mmc."]}, "run_times": {"this_property": ["r²SCAN single point (4 atoms, 121 k-points): 5 s on 4 vCPUs (Intel Xeon).", "r²SCAN relaxation (4 atoms, 675 k-points, 3 steps): 12 s on 4 vCPUs (Intel Xeon).", "r²SCAN relaxation (4 atoms, 3,200 k-points, 4 steps): 11 s on 16 vCPUs (Intel Xeon).", "r²SCAN DFPT electron–phonon coupling with its ground state, Boltzmann resistivity and Eliashberg equations (4 atoms, 675 k-points, 25-point q-mesh, 12,800-point fine k- and q-mesh): 40 min on 16 vCPUs (Intel Xeon).", "Together these used 11 vCPU-hours."]}}